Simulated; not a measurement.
{"formula": "CaMgP2O7", "space_group": "P-1", "property": "point defect", "of": {"defect": "Ca vacancy"}, "method": {"name": "r²SCAN supercell at one k-point, searched from several starting structures in PBEsol, corrected for its size, and set against HSE06's band edges", "program": "VASP 6.6.1, with our DFT code for the band edges and the permittivity, and pydefect 0.10.1 for the correction", "known_error": "This sort of defect wasn't checked systematically, but donors' levels deeper than 0.1 eV were 0.4 eV from measured ones on average, and anion vacancies' 0.6 eV, and localised holes were up to 0.8 eV too deep; formation energies were 0.5 eV off for Schottky and Frenkel pairs, nearly all in halides, and a like calculation of neutral oxygen vacancies was 0.8 eV off."}, "notes": ["Charges from +4 to −2 were calculated, in a supercell of 88 atoms whose images lie 9.5 Å apart. There, at one mean-value k-point, away from Γ, VASP relaxed 58 defect structures with PBEsol, and then, with r²SCAN, the best at each charge that the defect held. A relaxation stops, often at its first step in the second functional, once it is predicted to gain under 4 meV more in the first or 8 meV in the second, and that gain is counted. One that runs out of steps may have up to 50 meV left. The size correction (after Kumagai and Oba) uses a static permittivity of 6.8 to 10.7 by axis.", "The remaining notes are on the crystal's structure and ground state.", "The gap in r²SCAN is typically 20 to 30% too narrow, by our tests."], "caution": "Some of these results are doubtful; see the notes after them.", "structure": {"cell": {"a": 6.437, "b": 6.531, "c": 6.622, "alpha": 66.14, "beta": 87.03, "gamma": 82.52}, "sites": [["Ca", "2i", 0.14, 0.2313, 0.3203], ["Mg", "2i", 0.3512, 0.4017, 0.7251], ["P", "2i", 0.142, 0.7307, 0.2493], ["P", "2i", 0.3709, 0.8615, 0.8276], ["O", "2i", 0.029, 0.3949, 0.7828], ["O", "2i", 0.066, 0.8838, 0.3631], ["O", "2i", 0.2195, 0.8947, 0.0169], ["O", "2i", 0.2716, 0.7066, 0.7534], ["O", "2i", 0.3283, 0.5542, 0.3646], ["O", "2i", 0.3743, 0.1023, 0.6575], ["O", "2i", 0.4158, 0.244, 0.063]], "relaxed_in": "r²SCAN", "starting_structure": "a guess, made by putting other elements into another crystal's structure, and relaxing or resizing it with learned potentials"}, "values": {"host_band_gap_eV": 7.22, "stable_charges": null, "transition_levels": [{"charges": "0/-1", "above_valence_band_eV": null, "below_conduction_band_eV": null}, {"charges": "-1/-2", "above_valence_band_eV": 2.38, "below_conduction_band_eV": 4.83, "kind": "hole localised at the defect"}], "formation_energy_with_fermi_level_at_valence_band_top_eV": {"+2": 3.47, "0": null, "-1": 4.55, "-2": 6.93}, "formation_energy_with_fermi_level_in_mid_gap_eV": -0.28, "growth_for_these_energies": {"favours_the_defect": "most", "chemical_potentials_from_elements_at_0_K_eV": {"Ca": -7.33}, "in_equilibrium_with": ["O₂ gas at 1000 K and 1 bar", "solid Ca₂P₂O₇", "solid Mg₂P₂O₇ from the Materials Project", "solid MgP₂O₆ from the Materials Project"]}, "opposite_growth": {"chemical_potentials_from_elements_at_0_K_eV": {"Ca": -4.45}, "in_equilibrium_with": ["elemental P", "solid Ca₂P₂O₇", "solid Mg₂P₂O₇ from the Materials Project", "solid Mg₃(PO₄)₂ from the Materials Project"], "adds_to_formation_energy_eV": 2.89}, "unpaired_electrons": {"-1": 1, "-2": 0}, "capture_of_a_carrier": {"charge_before": -1, "captures": "electron", "zero_phonon_line_eV": 4.83, "relaxation_energy_eV": 1.58, "mean_phonon_energy_meV": 85, "huang_rhys_factor": 18.6, "classical_barrier_to_nonradiative_capture_eV": 1.67, "emission_peak_if_radiative_eV": 3.25, "emission_width_at_300_K_eV": 0.9}}, "ground_state": {"method": "r²SCAN", "program": "our DFT code", "energy_above_hull_meV_per_atom": 0, "magnetic_order": "none"}, "notes_on_the_results": {"notes": ["Aligned by the mean electrostatic potential, HSE06's valence-band top lies 0.85 eV below r²SCAN's, and its conduction-band bottom 0.29 eV above r²SCAN's, whose gap is 6.08 eV with the supercell's settings. Unless it is said below, a deep level stays put while those edges move, so its depth changes by that edge's shift.", "The level (0/−1) isn't given: a further hole may well be held like the one before it, but this method can't show how deeply. At the level (−1/−2) the hole is localised on a single O (one with 1 Mg and 1 P neighbours). Its energy is taken from the orbital that it empties, in the distorted cell with that orbital filled, since r²SCAN would spread it out, and moves with the valence-band top from r²SCAN to HSE06.", "At a charge of −2, its 7 nearest O (at first 2.28 to 2.68 Å away) move by up to 0.2 Å outwards. At a charge of +2, one O atom nearby moves 2.3 Å, into the empty site, and then has 2 O at 1.44 to 1.51 Å, while one other O atom moves 1.2 Å. At a charge of −1 the defect has the localised hole. 65% of its orbital is on one O, with 25% on another O nearby. The first O's bond to P, of 1.48 Å, lengthens by 0.06 Å, and its bond to Mg, of 1.98 Å, lengthens by 0.14 Å. Farther out, one Ca at 3.36 Å moves most, by 0.25 Å outwards.", "At a charge of 0 it or the atoms near it can rearrange, but the best such structure that was found misses being stable by 0.58 eV where it comes nearest: its 7 nearest O (at first 2.28 to 2.68 Å away) move by up to 0.2 Å outwards and 0.4 Å inwards, and two O have formed a bond of 1.52 Å.", "At a charge of −1 the defect can capture an electron from the conduction-band bottom, which frees 4.83 eV. The atoms then move, by 2.6 amu^½ Å in mass-weighted distance, and give 1.58 eV to phonons, so the emission peaks at 3.25 eV. Of that relaxation, 0.49 eV is the correction for the cell's size, mostly for the ions' polarisation beyond it. The motion and its forces are only those within the cell. By the forces that set off that motion, the phonons' mean energy is 85 meV, and so the Huang–Rhys factor is 19. That makes the band 0.86 eV wide at half its height in the cold, and 0.90 eV at 300 K. The two states' parabolas cross 1.7 eV up, which is the classical barrier to capture without light. Any error in HSE06's gap passes into these energies. Stiff modes rule the phonons' mean energy, so the Huang–Rhys factor is a lower bound. The electron is taken from its band's edge, though by this method it first traps itself in this crystal, by 1.15 eV, which would lower the zero-phonon line by as much. In our tests in GaN, this method's emission peaks were 0.15 to 0.9 eV too low.", "At a charge of +4, +2 and 0 at least one starting structure didn't settle, or rearranged the whole cell, and is left out. At a charge of 0 or above, the vacancy's holes can bond the anions around it in many ways. So further starting structures brought those anions together, or moved one towards the empty site. The most promising new structures, if any, were also relaxed in r²SCAN, and count where it finds them clearly lower. A still lower one isn't ruled out.", "These further numbers aren't settled. A state at a charge of +3 isn't counted, since this method can't put a further, loosely held hole on the same footing as the trapped first one. If it is counted, then by r²SCAN's own states, at +3, +2, +1, 0, −1 and −2, without the trapped one, (+3/+2) lies 0.46 eV above the valence-band top, (+2/0) lies 0.65 eV above the valence-band top, (0/−2) lies 1.08 eV above the valence-band top and the metastable (0/−1) lies 1.41 eV above the valence-band top. A carrier in a wide orbital is counted from its band edge there, and moves with it from r²SCAN to HSE06. The energy of so spread a hole depends on the cell. At its one k-point, the perfect crystal's highest filled level lies 0.03 eV below the valence-band top.", "With the Fermi level at the valence-band top, Mg on Ca's site and a distant vacancy of Mg together cost 1.1 eV less, so there this vacancy may turn into such a pair. By this method a hole also traps itself in the perfect crystal, by 1.15 eV, so no more than the rest of its depth binds it to the defect. Whether a charge more positive than 0 is stable isn't known, since that turns on an energy that this method can't give.", "These numbers aren't settled, and are only for information. The charges that came out stable are +2, −1 and −2. With the Fermi level at the valence-band top, the formation energy came out at 4.19 eV at a charge of +1 and 4.30 eV or less at 0. A bound isn't a run's energy, but that of the next charge with a weakly bound carrier added. Counted from the valence-band top, the runs put the level (+2/−1) at 0.36 eV.", "O₂ is taken as no richer than at 1000 K and 1 bar, and all else is at 0 K. With the Fermi level less than 3.75 eV below the conduction-band bottom its energy is below zero, so it would form until it had pushed the Fermi level back.", "Only the nearest neighbours are listed, so longer bonds may be left out. HSE06 often makes so wide a gap too narrow, by a few tenths of an eV or, in the widest, by over 2 eV, so levels may lie further from one edge or both than is given, and one just inside the true gap may be missed. The edges' error also passes into the formation energies of charged states, and of those with a shallow or localised carrier."]}, "run_times": {"this_property": ["Our DFT code, r²SCAN single point (22 atoms, 48 k-points): 14 s on 4 vCPUs (AMD EPYC).", "Our DFT code, HSE06 single point with band energies (22 atoms, 3×3×3 k-mesh, bands at 1 k-point): 82 s on 16 vCPUs (AMD EPYC).", "Our DFT code, r²SCAN single point with band energies (22 atoms, 80 k-points, bands at 4 k-points): 12 s on 16 vCPUs (AMD EPYC).", "Our DFT code, r²SCAN DFPT Γ-point phonons, permittivity and Born charges with their ground state (22 atoms, 48 k-points, further k-points of its own for the field's response): 58 s on 16 vCPUs (AMD EPYC).", "pydefect, finite-size charge corrections, 51 runs: 2 to 5 s each on 4 vCPUs, summing to 2.0 min.", "Its runs, timed or not, include those on the perfect crystal, and any on an element, but not those behind its hull of competing phases."]}}